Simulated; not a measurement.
{"formula": "ThAs2", "space_group": "P4/nmm", "property": "orbital make-up of the electronic states", "method": {"name": "r²SCAN, with Löwdin's projections of the states", "program": "our DFT code", "known_error": "In our tests on 61 crystals, our DFT code and VASP agreed within 0.05 eV on a centre and 1 point on a share nine times in ten, but another choice of orbitals often changes a share by 10 to 60% of itself, and typically moves a centre by 0.1 eV, or by 0.3 for an early metal's d and 0.7 for a metal's p."}, "notes": ["Our DFT code projects the states on free atoms' orbitals, made orthogonal by Löwdin's method, and our own script averages over energy, so counts and shares are approximate.", "A shell's centre is the mean energy of the middle 80% of its filled states, over all its element's atoms, and its marks are the means around their 10% and 90% points. Its count includes its share of the bonds, so a formally empty shell has one too.", "Energies are from the Fermi level, and states are counted down to −12 eV, or −17 for Th 6d, As 4s and As 4p. A shell may have gaps between its marks, so its centre is a mean and needn't be a level. Weight in a distant band can pull a mark far out, and the centre too.", "Densities of states are of both spins, and are converged to about 5%, except beside narrow peaks and in dips. Those at the Fermi level are averaged over about 0.1 eV, so beside a steep edge they take in its tail.", "The rest of the states lies in shells that aren't named, such as most elements' outer s, or in no orbital, as between the atoms. Most metals' empty p shells aren't projected on, so their neighbours' counts and shares take in part of that weight.", "The d shell of Th is wide enough to take in part of the neighbours' states, so its weight in the filled states and at the Fermi level can be too high.", "The f shell of Th is empty in the free atom, so its count is mixed in from other states, and its weight in the filled states and at the Fermi level depends much on the projection.", "These states are calculated without spin–orbit coupling, which would split Th 5f and Th 6d.", "The remaining notes are on the crystal's structure and ground state.", "A real form can lie above another if it is made at high pressure or temperature. DFT can also misrank two forms, as r²SCAN puts rutile above anatase, and hcp Co above bcc."], "caution": "The crystal's structure or ground state is in some doubt; see the notes after the results.", "values": {"filled_shells": {"Th 6d": {"electrons_per_atom": 2.6, "centre_eV": null, "lower_mark_eV": null, "upper_mark_eV": -1.0}, "Th 5f": {"electrons_per_atom": 0.6, "centre_eV": -1.31, "lower_mark_eV": -5.2, "upper_mark_eV": -0.3}, "As 4s": {"electrons_per_atom": 1.6, "centre_eV": -10.08, "lower_mark_eV": -11.7, "upper_mark_eV": -7.3}, "As 4p": {"electrons_per_atom": 3.4, "centre_eV": -2.19, "lower_mark_eV": -4.4, "upper_mark_eV": -0.6}}, "states_at_the_fermi_level_per_eV_per_atom": 0.3, "mean_states_per_eV_per_atom_in_ranges_from_the_fermi_level": {"−1.5 to 0 eV": 0.72, "−0.3 to 0 eV": 0.36, "0 to 0.3 eV": 0.28, "0 to 1.5 eV": 0.25}, "shares_at_the_fermi_level_percent": {"As 4p": 69, "Th 5f": 16, "Th 6d": 9, "As 4s": 4, "the rest": 3}, "states_at_the_fermi_level_per_eV_per_atom_of_its_element": {"Th 6d": 0.077, "Th 5f": 0.14, "As 4s": 0.016, "As 4p": 0.31}}, "structure": {"origin_choice": 2, "cell": {"a": 4.107, "c": 8.612}, "sites": [["Th", "2c", 0.25, 0.25, 0.282], ["As", "2a", 0.75, 0.25, 0], ["As", "2c", 0.25, 0.25, 0.637]], "relaxed_in": "r²SCAN", "starting_structure": "a measured one from the Crystallography Open Database"}, "ground_state": {"method": "r²SCAN", "program": "our DFT code", "energy_above_hull_meV_per_atom": 14, "magnetic_order": "none"}, "notes_on_the_results": {"notes": ["Part of Th 6d lies far down, among the s bands, which pull its lower mark down to −9.9 eV, and can pull its centre too, which comes out at −3.10 eV, so neither is given as a value.", "Within 1.5 eV of the Fermi level the density of states, per eV and atom and averaged over about 0.1 eV, is highest (1.05) at the lower end of that range. Within 1.5 eV of the Fermi level it is lowest (0.19) at +1.15 eV.", "The remaining notes are on the crystal's structure and ground state.", "The crystal lies 14 meV per atom above another structure of this formula, one built by analogy with a form of ThP₂, in space group Pnma."]}, "run_times": {"this_property": ["Our DFT code, r²SCAN single point with density of states (6 atoms, 324 k-points, 2,048-point k-mesh for the density of states): 47 s on 4 vCPUs (AMD EPYC)."]}}